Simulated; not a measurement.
{"formula": "Fr2USe3", "space_group": "Cmcm", "property": "magnetic ground state among collinear orders", "method": {"name": "r²SCAN+rVV10", "program": "dft", "known_error": "On compounds of Ce, Yb and the actinides in our tests, it told rightly whether a magnet has a net moment or is an antiferromagnet in 29 of 41, and gave moments to 30 of 43 that have no magnetic order."}, "notes": ["The moments are spins alone, and a site's is that within a sphere whose radius is about 0.4 of its atom's shortest bond.", "A label such as Se1 counts that element's sites, in the structure's order.", "The values with spin–orbit coupling rest on a further run, with no atom moved and the spins started along c. All the others leave it out. A small change in an actinide's spin doesn't show that the coupling matters little.", "Nearly all the compounds of Fr from which the hull is built are copies of like elements' compounds, so a missing competing phase is likelier than usual.", "A partly filled 5f shell has several states in r²SCAN, and a calculation can end in one that is up to 0.1 eV per atom above the lowest, with another gap and another ranking of the magnetic orders.", "The moments on uranium are the spins alone, without the orbital moment, which opposes the spin and is usually as large or larger. The real moments on uranium, and their order, may be quite different, or they may vanish.", "r²SCAN puts the filled 5f levels of uranium too high and the empty ones too low, so the real gap may be much wider than r²SCAN's.", "With spin–orbit coupling a gap in r²SCAN+rVV10 is usually too narrow, so it needn't be nearer the real one than the gap without."], "caution": "Some of these results are doubtful; see the notes after them.", "values": {"magnetic_order": "antiferromagnetic", "kind_of_order_is_decided_in_this_method": true, "net_moment_μB_per_formula_unit": 0.0, "site_moments_μB": {"U": [1.89, -1.89], "Se1": [0.03, -0.03]}, "with_spin_orbit": {"sizes_of_spin_moments_μB": {"U": 1.78}}, "without_it_on_the_same_k_points": {"sizes_of_spin_moments_μB": {"U": 1.89}}, "list_of_orders": [{"order": "spins opposed in all of the U–U pairs at 4.13 Å and all at 8.32 Å", "energy_meV_per_magnetic_atom": -7.3}, {"order": "the ground state's order (spins opposed in all of the U–U pairs at 4.13 Å and none at 8.32 Å)", "energy_meV_per_magnetic_atom": -7.2}, {"order": "spins opposed in all of the U–U pairs at 4.13 Å and half at 8.32 Å", "energy_meV_per_magnetic_atom": -7.2}, {"order": "spins opposed in half of the U–U pairs at 4.13 Å and all at 8.32 Å", "energy_meV_per_magnetic_atom": -4.7}, {"order": "parallel spins", "energy_meV_per_magnetic_atom": 0}]}, "structure": {"cell": {"a": 13.442, "b": 9.796, "c": 7.606}, "sites": [["Fr", "8g", 0.1542, 0.1616, 0.25], ["U", "4c", 0, 0.5825, 0.25], ["Se", "4c", 0, 0.8528, 0.25], ["Se", "8e", 0.3601, 0, 0]], "relaxed_in": "r²SCAN+rVV10", "starting_structure": "a guess, made by putting other elements into another crystal's structure, with its cell estimated from like compounds, by learned potentials and a fit to DFT's volumes"}, "ground_state": {"method": "r²SCAN+rVV10", "program": "dft", "energy_above_hull_meV_per_atom": 0}, "notes_on_the_results": {"notes": ["By their coarse meshes of k-points, the list's energies can be several meV off.", "Spins are opposed in all of the U–U pairs at 4.13 Å. The spins form alternating (001) layers, 3.8 Å apart.", "This is the lowest state found from ten collinear starts. The list's distances and energies, per U, are from rougher runs with fewer k-points, on the structure relaxed from parallel spins. With the full k-points, and relaxed only where that promised a gain, this state lies 7.2 meV per U below parallel spins. Relaxing this order promised next to no gain, so its structure is the one to which the parallel start relaxed. The order that is lowest in the list has no final run to set against this one, so the pattern of the opposed spins is in doubt. The list leaves out further states, from −4.7 up."]}}